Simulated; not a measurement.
{"formula": "Gd2OsB6", "space_group": "Pbam", "property": "relaxed structure and formation energy", "method": {"name": "r²SCAN", "program": "dft", "known_error": "On alloys and other crystals with few anions or none in our tests, it missed measured formation enthalpies by 0.05 eV per atom and volumes by 1.5% on average. Its competing phases and elements may have used any of our builds. Put on one zero, their energies agreed within 0.13 meV per atom in nine of ten, but about one magnetic run in fifty ended in another state."}, "notes": ["A learned potential took the relaxation's first steps, and DFT finished it. No distortion of lower symmetry was looked for, except any that an order of spins or orbitals brings, so the crystal may be unstable against one.", "The values with spin–orbit coupling rest on a further run, with no atom moved and the spins started along c. All the others leave it out.", "The hull is built from a list of measured and predicted phases of these elements, in the same method. Most of those were relaxed by a learned potential and then loosely by DFT, which in a few left the potential's cell as it was.", "In our tests the cohesive energies of 22 transition metals missed by 0.4 eV per atom on average, and a compound carries its elements' errors in proportion.", "The states at the Fermi level are averaged over about 0.1 eV.", "A label such as Gd1 counts that element's sites, in the structure's order.", "The formation energy is relative to ferromagnetic hcp Gd, hcp Os and α-rhombohedral B.", "Our list of phases has no other structure of this formula, so none was compared.", "r²SCAN can choose the wrong magnetic order in a metal."], "caution": "Some of these results are doubtful; see the notes after them.", "structure": {"cell": {"a": 9.231, "b": 11.577, "c": 3.687}, "sites": [["Gd", "4g", 0.0554, 0.1258, 0], ["Gd", "4g", 0.1763, 0.4131, 0], ["Os", "4g", 0.1379, 0.6783, 0], ["B", "4h", 0.0143, 0.2867, 0.5], ["B", "4h", 0.0541, 0.568, 0.5], ["B", "4h", 0.1153, 0.9679, 0.5], ["B", "4h", 0.1333, 0.8132, 0.5], ["B", "4h", 0.21, 0.2316, 0.5], ["B", "4h", 0.2462, 0.58, 0.5]], "relaxed_in": "r²SCAN", "before_relaxation": {"source": "a calculated one from the Materials Project", "space_group": "Pbam", "cell": {"a": 9.146, "b": 11.566, "c": 3.786}, "sites": [["Gd", "4g", 0.0546, 0.1269, 0], ["Gd", "4g", 0.1771, 0.4137, 0], ["Os", "4g", 0.1391, 0.6778, 0], ["B", "4h", 0.0139, 0.2881, 0.5], ["B", "4h", 0.055, 0.5669, 0.5], ["B", "4h", 0.1121, 0.9685, 0.5], ["B", "4h", 0.1338, 0.8132, 0.5], ["B", "4h", 0.2084, 0.2326, 0.5], ["B", "4h", 0.2483, 0.5797, 0.5]]}}, "values": {"formation_energy_eV_per_atom": -0.642, "energy_above_hull_meV_per_atom": 0, "cohesive_energy_eV_per_atom": 6.57, "band_gap_eV": 0.0, "states_at_fermi_level_per_eV_per_atom": 0.05, "unenhanced_sommerfeld_coefficient_mJ_per_K2_per_mol_of_atoms": 0.13, "density_g_per_cm3": 9.6, "volume_Å3_per_atom": 10.94, "magnetic_order": "ferromagnetic", "kind_of_order_is_decided_in_this_method": false, "net_moment_μB_per_formula_unit": 14.03, "formation_energy_with_spin_orbit_eV_per_atom": -0.642, "band_gap_with_spin_orbit_eV": 0.0, "states_at_fermi_level_with_spin_orbit_per_eV_per_atom": 0.06, "dimensions_of_bonding": 3, "is_polar": false, "nearest_neighbours_Å": {"B–B": 1.73, "Os–B": 2.35, "Gd–B": 2.63}, "neighbours": {"Gd1": "12 B (4 at 2.63, 6 at 2.65 and 2 at 2.66 Å), 2 Os at 2.89 and 2.90 Å and 6 Gd (1 at 3.09 and 5 at 3.49 to 3.69 Å)", "Gd2": "14 B at 2.74 to 2.82 Å, 3 Os (2 at 3.09 and 1 at 3.21 Å) and 5 Gd at 3.49 to 3.69 Å", "Os": "10 B at 2.35 to 2.42 Å and 5 Gd at 2.89 to 3.21 Å", "B1, B2 and B5": "3 B at 1.73 to 1.92 Å, 2 Os at 2.35 to 2.40 Å and 4 Gd at 2.63 to 2.82 Å", "B3": "2 B at 1.80 and 1.82 Å (130° apart) and 6 Gd (2 at 2.65, 2 at 2.66 and 2 at 2.74 Å)", "B4": "3 B (1 at 1.73, 1 at 1.79 and 1 at 1.80 Å), 2 Os at 2.42 Å and 4 Gd (2 at 2.63 and 2 at 2.80 Å)", "B6": "3 B (1 at 1.78, 1 at 1.80 and 1 at 1.82 Å), 2 Os at 2.39 Å and 4 Gd (2 at 2.65 and 2 at 2.75 Å)"}, "shortest_distances_of_other_pairs_Å": {"Os–Os": 3.69}, "lowest_mixture_of_other_formulas": [{"formula": "GdB4", "space_group": "P4/mbm", "share_of_atoms": 0.556, "formation_energy_eV_per_atom": -0.646, "structure_is_from": "the Materials Project"}, {"formula": "GdOsB2", "space_group": "Pnma", "share_of_atoms": 0.444, "formation_energy_eV_per_atom": -0.553, "structure_is_from": "the Materials Project"}], "energy_above_that_mixture_meV_per_atom": -37}, "notes_on_the_results": {"notes": ["The relaxed crystal is itself among the listed phases, one from the Materials Project, and the Materials Project or the COD lists a sample in its space group.", "The magnetic order is undecided, since the lowest states are too close to rank with confidence."]}, "run_times": {"relaxation_and_ground_state": ["The learned potential PET-OMat, first guess at the structure, which DFT may not use (36 atoms): 13 s on 4 vCPUs (AMD EPYC).", "r²SCAN single point (36 atoms, 24 k-points, spin-polarised): 35 s on 4 vCPUs (AMD EPYC).", "r²SCAN single point, 55 runs (spin-polarised): from 24 s (36 atoms, 144 k-points, light settings) to 1.8 min (36 atoms, 216 k-points) on 16 vCPUs (AMD EPYC), summing to 44 min.", "r²SCAN relaxation (36 atoms, 108 k-points, spin-polarised, 6 steps): 48 s on 16 vCPUs (AMD EPYC).", "r²SCAN single point with band energies (36 atoms, 216 k-points, bands at 132 k-points, spin-polarised): 62 s on 16 vCPUs (AMD EPYC).", "r²SCAN single point with density of states (36 atoms, 48 k-points, 384-point k-mesh for the density of states, spin-polarised): 44 s on 16 vCPUs (AMD EPYC).", "r²SCAN+SOC single point with density of states (36 atoms, 48 k-points, 384-point k-mesh for the density of states): 2.1 min on 16 vCPUs (AMD EPYC).", "Together these used 13 vCPU-hours."]}}